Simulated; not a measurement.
{"formula": "Sc2AsSe", "space_group": "P6_3/mmc", "property": "electron–phonon coupling and superconductivity", "method": {"name": "Harmonic phonons and their coupling to the electrons by linear response in r²SCAN, without spin–orbit coupling, and then the isotropic Eliashberg equations, with an assumed μ* of 0.13, the conventional value (arXiv:cond-mat/9604124), which we take at the phonons' root mean square energy", "program": "dft", "known_error": "In our tests on 39 superconductors it gave 0.3 to 5.5 times the measured transition temperature, and typically 1.3 times, on 20 its λ was typically 1.5 times the value inferred from experiment, and a few metals that hardly superconduct, or don't, got transitions of up to 12 K."}, "notes": ["The mesh of phonons stands for a supercell 12 Å wide. The electrons' smearing of 0.4 eV, with which the phonons were calculated, can hide a weak charge-density wave. For the sums over the Fermi surface, the phonons and their coupling were interpolated onto a much denser mesh.", "A transition temperature of zero means that none was found down to 0.1 K."], "caution": "Some of these results are doubtful; see the notes after them.", "structure": {"cell": {"a": 3.843, "c": 12.899}, "sites": [["Sc", "4f", "1/3", "2/3", 0.6156], ["As", "2a", 0, 0, 0], ["Se", "2c", "1/3", "2/3", 0.25]], "relaxed_in": "r²SCAN", "starting_structure": "a calculated one from the Alexandria database"}, "values": {"electron_phonon_coupling_lambda": 0.28, "lambda_by_the_element_that_moves": {"Sc": 0.16, "As": 0.06, "Se": 0.06}, "three_lowest_branches_share_of_lambda_percent": 9, "most_strongly_coupled_share_of_the_zone_that_gives_half_of_lambda_percent": 43, "superconducting_temperature_K": 0.0, "superconducting_temperature_at_other_mu_star_K": {"0.10": 0, "0.16": 0}, "superconducting_temperature_anisotropic_K": 0.0, "sommerfeld_coefficient_with_phonon_enhancement_mJ_per_K2_per_mol_of_formula_units": 6.5, "states_of_both_spins_at_fermi_level_per_eV_per_atom": 0.54, "plasma_energy_eV": 3.6, "root_mean_square_fermi_speed_1e6_m_per_s": 0.44, "coupling_weighted_logarithmic_mean_phonon_energy_meV": 22, "coupling_weighted_root_mean_square_phonon_energy_meV": 25, "lambda_times_mean_square_phonon_energy_meV2": 170, "phonon_energy_below_which_half_of_lambda_lies_meV": 25, "highest_phonon_energy_meV": 34}, "ground_state": {"method": "r²SCAN", "program": "dft", "energy_above_hull_meV_per_atom": 0, "magnetic_order": "none"}, "notes_on_the_results": {"notes": ["With an eighth of the points on the mesh for the Fermi surface, λ comes out 2% lower. The full mesh's density of states is within 3% of the converged one. The phonons' own mesh wasn't refined. The phonons were calculated directly at none of the wavevectors that would double the primitive cell, so an instability there could be missed."]}, "run_times": {"this_property": ["r²SCAN single point, 2 runs (8 atoms): 6 s (72 k-points) and 17 s (676 k-points) on 4 vCPUs (Intel Xeon Platinum 8488C).", "r²SCAN relaxation (8 atoms, 300 k-points, 3 steps): 9 s on 4 vCPUs (Intel Xeon 6975P-C).", "r²SCAN DFPT electron–phonon coupling with its ground state, Boltzmann resistivity and Eliashberg equations (8 atoms, 243 k-points, 9-point q-mesh, 4,608-point fine k- and q-mesh): 10 min on 60 vCPUs (Intel Xeon).", "Together these used 10 vCPU-hours."]}}